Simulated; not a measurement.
{"formula": "RhIr2B2", "space_group": "P2_1/m", "property": "plasma frequency and Fermi velocity", "method": {"name": "r²SCAN", "program": "The DFT code and BoltzTraP2 26.3.1", "known_error": "In our tests on 28 metals, its plasma frequencies missed the measured ones by 13% in the median and were mostly too high, most of all in the magnets Fe and FeSn, at 1.7 and 2.6 times the measured."}, "notes": ["BoltzTraP2 interpolated the bands from 506 irreducible k-points. The sums over the Fermi surface are at 300 K, without spin–orbit coupling. The plasma frequency is Drude's, unscreened. All electrons are taken to have one mean free path λ, which isn't calculated. Correlations that make electrons heavier are left out."], "values": {"plasma_frequency_eV": 4.59, "rms_fermi_velocity_1e5_m_per_s": 4.19, "resistivity_times_mean_free_path_1e-16_ohm_m2": 10.7, "lowest_plasma_frequency_eV": 4.2, "highest_plasma_frequency_eV": 5.11, "resistivity_times_mean_free_path_along_best_axis_1e-16_ohm_m2": 9.41, "resistivity_times_mean_free_path_along_worst_axis_1e-16_ohm_m2": 13.4}, "structure": {"cell": {"a": 4.114, "b": 3.535, "c": 7.96, "beta": 99.6}, "sites": [["Rh", "2e", 0.2303, 0.25, 0.4629], ["Ir", "2e", 0.5386, 0.25, 0.7954], ["Ir", "2e", 0.9389, 0.25, 0.1423], ["B", "2e", 0.4003, 0.25, 0.0473], ["B", "2e", 0.9971, 0.25, 0.6795]], "relaxed_in": "r²SCAN", "starting_structure": "a calculated one from the Alexandria database"}, "ground_state": {"method": "r²SCAN", "program": "dft", "energy_above_hull_meV_per_atom": 91, "magnetic_order": "none"}, "notes_on_the_results": {"notes": ["The plasma frequency is 5.11 eV at 30° from [101], 4.40 along b and 4.20 at 6° from [10−1], with a root mean square of 4.59. On their own k-mesh, these sums have 0.52 states per eV and atom at the Fermi level.", "The resistivity times λ is 9.41 × 10⁻¹⁶ Ω m² at 30° from [101], 9.97 along b and 13.4 at 6° from [10−1], with a harmonic mean of 10.7."]}, "run_times": {"this_property": ["r²SCAN single point with band energies, 3 runs (10 atoms, 384 k-points): from 11 s (bands at 180 k-points) to 16 s (bands at 506 k-points) on 16 vCPUs (Intel Xeon), summing to 39 s.", "BoltzTraP2, band interpolation and Boltzmann transport, 2 runs (10 atoms, 7 bands): 4 s (180 irreducible k-points) and 6 s (506 irreducible k-points) on 4 vCPUs (AMD EPYC).", "Together these used 11 vCPU-minutes."]}}